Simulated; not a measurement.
{"formula": "V4CrGa", "space_group": "C2/m", "property": "magnetic moments under pressure", "method": {"name": "r²SCAN, from cells of slightly less and more volume with the shape and atoms relaxed, at 0 K", "program": "dft", "known_error": "In our tests of r²SCAN on three strongly magnetic metals, the net moment's fall with pressure was within 12% of the measured one in two of them, but three times too small in YFe₂, and in 29 crystals whose d ln m/d ln V was 1 or more, another meta-GGA found no magnetic order in half, and typically differed by a factor of two in the rest."}, "notes": ["r²SCAN can give V, Cr or Mn moments that are too large, or that the real metal lacks, and may then make it far too soft. In one test, on ten metals in which a third or more of the atoms were of those elements and had at least 1 μB, three bulk moduli were 24 to 43% below the measured ones, and the rest within 18%.", "The remaining notes are on the crystal's structure and ground state.", "r²SCAN puts the magnetic metals Cr, Fe and Co too low in energy beside many of their compounds, so one that has been made can seem unstable, most of all where that element is among its competing phases.", "r²SCAN can give a metal moments that are too large, or that the real one lacks, and can choose the wrong order."], "structure": {"cell": {"a": 9.095, "b": 4.212, "c": 5.209, "beta": 125.79}, "sites": [["V", "4i", 0.325, 0, 0.4962], ["V", "4i", 0.3412, 0, 0.0225], ["Cr", "2a", 0, 0, 0], ["Ga", "2c", 0, 0, 0.5]], "relaxed_in": "r²SCAN", "starting_structure": "a calculated one from the Alexandria database"}, "values": {"log_moment_slope_with_log_volume": 4.77, "hydrostatic_bulk_modulus_GPa": 121}, "ground_state": {"method": "r²SCAN", "program": "dft", "energy_above_hull_meV_per_atom": 115, "magnetic_order": "antiferromagnetic"}, "notes_on_the_results": {"notes": ["With 2% less and more volume (steps of 0.02 in ln V), and the shape and atoms relaxed, in the same magnetic order, the pressure changes by +2.53 and −2.32 GPa, which is a bulk modulus of 121 GPa. Each 1% of volume changes a by 0.41%, b by 0.28% and c by 0.31%, and the angles too.", "The integral of the spin density's size, which is 1.13 μB per atom, changes by −10.11% when squeezed and by +8.99% when stretched, so d ln m/d ln V is 4.77."]}, "run_times": {"this_property": ["r²SCAN relaxation in a fixed cell, 9 runs (12 atoms, 576 k-points, spin-polarised): from 54 s (2 steps) to 2.6 min (5 steps) on 16 vCPUs (Intel Xeon), summing to 14 min."]}}